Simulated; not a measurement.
{"formula": "V3Co2Ga2", "space_group": "R-3m", "property": "altermagnetism and spin splitting", "method": {"name": "r²SCAN", "program": "dft", "known_error": "Its classing of a given order agreed with a second analysis for all 137 antiferromagnets in our tests, so it is as sure as the calculated order and structure."}, "notes": ["The remaining notes are on the crystal's structure and ground state.", "r²SCAN puts the magnetic metals Cr, Fe and Co too low in energy beside many of their compounds, so one that has been made can seem unstable, most of all where that element is among its competing phases.", "r²SCAN can give a metal moments that are too large, or that the real one lacks, and can choose the wrong order."], "values": {"is_altermagnet": false, "largest_spin_moment_within_a_sphere_μB": 1.0}, "structure": {"cell": {"a": 4.136, "c": 17.858}, "sites": [["V", "3a", 0, 0, 0], ["V", "6c", 0, 0, 0.1505], ["Co", "6c", 0, 0, 0.2847], ["Ga", "6c", 0, 0, 0.4222]], "relaxed_in": "r²SCAN", "starting_structure": "a calculated one from the Alexandria database"}, "ground_state": {"method": "r²SCAN", "program": "dft", "energy_above_hull_meV_per_atom": 96, "magnetic_order": "antiferromagnetic"}, "notes_on_the_results": {"notes": ["In the calculated order, spins are parallel out to 2.40 Å, and opposed in all of the V2–V2 pairs at 2.46 Å and in none of the Co–Co pairs at 2.95 Å. That leaves out the V atoms with smaller moments. An element's sites are numbered as they come in the structure. The real crystal's pattern can be another.", "It isn't an altermagnet, since a translation takes one spin's atoms to the other's, which makes the two spins' bands the same at every k-point. None of the orders that were searched is one."]}}